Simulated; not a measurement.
{"formula": "MnSe", "space_group": "F-43m", "property": "altermagnetism and spin splitting", "method": {"name": "r²SCAN", "program": "dft", "known_error": "Its classing of a given order agreed with a second analysis for all 137 antiferromagnets in our tests, so it is as sure as the calculated order and structure."}, "notes": ["The remaining notes are on the crystal's structure and ground state.", "r²SCAN can choose the wrong magnetic order, or give one to a crystal that really has none."], "caution": "The crystal's structure or ground state is in some doubt; see the notes after the results.", "values": {"is_altermagnet": false, "largest_spin_moment_within_a_sphere_μB": 4.25}, "structure": {"cell": {"a": 5.841}, "sites": [["Mn", "4a", 0, 0, 0], ["Se", "4c", 0.25, 0.25, 0.25]], "relaxed_in": "r²SCAN", "starting_structure": "a measured one from the Crystallography Open Database"}, "ground_state": {"method": "r²SCAN", "program": "dft", "energy_above_hull_meV_per_atom": 0, "magnetic_order": "antiferromagnetic"}, "notes_on_the_results": {"notes": ["In the calculated order, spins are opposed in 2/3 of the Mn–Mn pairs at 4.13 Å and in 1/3 at 5.84 Å. The real crystal's pattern can be another.", "It isn't an altermagnet, since a translation takes one spin's atoms to the other's, which makes the two spins' bands the same at every k-point. None of the orders that were searched is one.", "The remaining notes are on the crystal's structure and ground state.", "In its magnetic order, a distortion strains the crystal by up to 0.4%, which is averaged out in the structure that is given.", "Without a U, the gap in r²SCAN of a compound with moments on an open d shell can be several times too narrow."]}}